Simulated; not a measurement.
{"formula": "Fe3Co4Al", "space_group": "P4/mmm", "property": "vacancy", "of": {"defect": "Fe vacancy", "site": ["Fe", "1a", 0, 0, 0], "ends_as": "Co on Fe's site beside a vacancy of Co", "charge": 0}, "method": {"name": "r²SCAN supercell, relaxed in a fixed cell", "program": "dft", "known_error": "In 25 pure metals the vacancy's energy was 0.3 eV from the measured one on average and up to 1.1 eV off; no alloy or metallic compound was checked, and of magnetic compounds only two oxides, whose O vacancies were 0.3 and 0.9 eV too high."}, "notes": ["It is in a ferromagnetic supercell of 64 atoms that repeats every 9.8 Å.", "In the compound the chemical potential of Fe is at most its element's, and wherever it is lower, the vacancy costs less by as much.", "An element's sites are numbered in the order in which the structure lists them.", "The remaining notes are on the crystal's structure and ground state.", "r²SCAN can give a metal moments that are too large, or that the real one lacks, and can choose the wrong order."], "structure": {"cell": {"a": 4.013, "c": 5.683}, "sites": [["Fe", "1a", 0, 0, 0], ["Fe", "1b", 0, 0, 0.5], ["Fe", "1c", 0.5, 0.5, 0], ["Co", "4i", 0, 0.5, 0.2445], ["Al", "1d", 0.5, 0.5, 0.5]], "relaxed_in": "r²SCAN", "starting_structure": "a calculated one from the Alexandria database"}, "values": {"formation_energy_with_its_atom_put_in_its_element_eV": 2.46, "the_same_with_no_atom_moved_eV": 3.02, "element_as": "ferromagnetic bcc Fe (space group Im-3m)", "change_of_net_moment_muB": -2.3}, "ground_state": {"method": "r²SCAN", "program": "dft", "energy_above_hull_meV_per_atom": 0, "magnetic_order": "ferromagnetic"}, "notes_on_the_results": {"notes": ["Of the sites that DFT relaxed, the cheapest is Fe1.", "Relaxing moves the nearest atoms: 8 Co by 0.01 to 2.38 Å inwards; 6 Fe by 0.01 Å inwards on average. One Co atom moves into the empty site and leaves its own, so the defect is an antisite beside a vacancy of Co. The distances that shorten by 0.4 Å or more, to under 3.6 Å, are 2 Co–Co from 2.84 to 2.40 Å, 3 Co–Co from 3.98 to 2.45 Å, 1 Co–Co from 4.88 to 2.47 Å and 3 Co–Fe from 4.69 to 2.88 Å.", "A learned potential (PET-OMat) gave DFT its first guesses. It also pushed the atoms around this vacancy to look for other minima, and the lowest that it reached in that way led DFT to the form that counts. Such a search can miss a still lower one. Also relaxed: Fe2 from a pushed guess, 0.09 eV higher (its largest move is Co's 2.42 Å and its shortest new contact is Co–Co at 2.47 Å); Fe3 from a pushed guess, 0.13 eV higher (its largest move is Co's 2.37 Å and its shortest new contact is Co–Co at 2.43 Å); Fe2 from its first guess, 0.45 eV higher (its largest move is Al's 0.04 Å); Fe1 from its first guess, 0.45 eV higher; Fe3 from its first guess, 0.62 eV higher. Part of that comparison is only on the relaxation's coarser k-points."]}, "run_times": {"this_property": ["The learned potential PET-OMat, relaxations of a supercell with a vacancy (63 atoms, 3 defect positions): 53 s on 16 vCPUs (AMD EPYC).", "r²SCAN relaxation in a fixed cell, 7 runs (3×3×3 k-mesh, spin-polarised): from 47 s (63 atoms, 4 steps) to 4.8 min (64 atoms, 4 steps) on 16 vCPUs, summing to 16 min.", "r²SCAN single point, 2 runs (8 atoms, spin-polarised): 24 s (216 k-points) and 45 s (1,536 k-points) on 4 vCPUs.", "r²SCAN single point, 6 runs (63 atoms, spin-polarised): from 1.9 min (3×3×3 k-mesh) to 16 min (192 k-points) on 16 vCPUs (Intel Xeon), summing to 44 min.", "Together these used 16 vCPU-hours.", "Its runs, timed or not, include those on the perfect crystal, but not any shared ones behind its element's energy."]}}